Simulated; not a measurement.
{"fragment": "BI2", "formula": "BI2", "face": "Mo(321)", "about": "Part of a network of reactions for the thermal atomic layer deposition of Mo on itself. The slab was cut from the crystal at rev-vdW-DF2's lattice (a = 3.149 Å), and is 8.2 Å thick, with its lowest 45% of atoms held. It has narrow (110) terraces, between close-packed steps. In rev-vdW-DF2's tests of this slab with Cl, CO and an adatom, a finer k-mesh than the energies' moved an energy of adsorption by up to 0.02 eV (0.9%), a wider cell (where the site was the same) by 0.010 eV (0.5%), and more held layers by 0.007 eV (0.4%), where the percentages are of those energies' mean size.", "method": "Plane-wave PAW DFT. rev-vdW-DF2 made the structures and vibrations, from starts that learned potentials proposed, and r²SCAN+rVV10, optB88-vdW and RPBE are single points on those structures. optB88-vdW is close kin to rev-vdW-DF2, so their agreement shows little, and RPBE has no dispersion, so it binds large fragments too weakly. A star marks what is adsorbed. Each fragment is alone in its cell on a clean face, where a film that grows is crowded and rough. Energies are electronic, with no zero-point energy unless they say so. The slab is Mo66, with its lowest 30 atoms held, in a cell of 1.11 nm² by 25 Å, with a dipole correction. Its k-mesh is 2×2 shifted for structures and 3×3 for energies, which are extrapolated from a Gaussian smearing of 0.2 eV. Each energy had a search for lower electronic states. rev-vdW-DF2's also tested for a magnet, and the other methods have spin only where it found one. Free molecules and solids were relaxed in rev-vdW-DF2 too, in cells and meshes of their own, and each method has one cutoff for them and the slab. Atoms count as bonded within 1.22 times the sum of their covalent radii plus 0.1 Å, and hollows of different stacking aren't told apart. Wavenumbers are with the slab held still, so by the reduced mass the stretch of a bond to one of its atoms is too low, by up to about half where that atom is much the lighter.", "search": "The learned potential PET-MAD relaxed 112 starts, which were made by docking it at random sites. Another learned potential relaxed 144 more starts. DFT relaxed 2 of the proposed structures.", "known_errors": ["Against 9 binding energies of H, O and small molecules on Ru, Rh and Ir, derived from measurements, the mean absolute error was 0.33 eV (29% of the mean size) in rev-vdW-DF2, 0.49 (43%) in r²SCAN+rVV10, 0.33 (29%) in optB88-vdW and 0.29 (25%) in RPBE. In rev-vdW-DF2, all of them were too strong. RPBE's error is mostly that of NH₃ and two alkanes, which it binds too weakly or not at all. In rev-vdW-DF2, 7 differences between them of over 0.2 eV (0.61 on average) were 25% off, and 100% had the right sign. So rev-vdW-DF2 missed our pass mark (0.2 eV and 25%, with differences under 50% off and 85% right in sign). Trends between faces are barely tested. No measured case had a halogen, a precursor or a large ligand, or was on Mo or a compound.", "A random 75 early fragments were searched again, about three times as hard and from another seed. In rev-vdW-DF2 that found a state over 0.1 eV lower (3% of a mean formation energy) in 6 of them, by at most 0.8 eV. The larger ones among them had had about 50 to 65 starts on PET-MAD, where later ones have 112."], "first_starts_that_became_something_else_on_PET-MAD": {"B* + 2 I*": 94, "BI* + I*": 18}, "outcome": "No minimum was found in which it stays whole. In rev-vdW-DF2 the lowest of its starts relaxed to B* + 2 I*.", "run_times": ["a search for a fragment's poses with the learned potential PET-MAD (69 atoms): 225 s on 16 vCPUs (AMD EPYC).", "relaxations with a learned potential, and not DFT (69 atoms): 8 s on one shared H100.", "rev-vdW-DF2 relaxation of a slab, 3 runs (66 to 69 atoms): 29 to 229 s each on 16 vCPUs (AMD EPYC).", "rev-vdW-DF2 single point on a slab, with a search for lower electronic states, 2 runs (66 atoms): 16 to 300 s each on 16 vCPUs (AMD EPYC).", "r²SCAN+rVV10 single point on a slab, with a search for lower electronic states (66 atoms): 117 s on 16 vCPUs (AMD EPYC).", "optB88-vdW single point on a slab, with a search for lower electronic states (66 atoms): 36 s on 16 vCPUs (AMD EPYC).", "RPBE single point on a slab, with a search for lower electronic states (66 atoms): 34 s on 16 vCPUs (AMD EPYC)."]}